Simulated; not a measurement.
{"formula": "CuGaRhO4", "space_group": "P4_122", "property": "magnetocrystalline anisotropy and orbital moments", "method": {"name": "r²SCAN with spin–orbit coupling, by second variation with a local stand-in for r²SCAN's exchange–correlation kernel in the spins' response", "program": "dft", "known_error": "On insulators with first-row d³ or high-spin d⁵ ions in our tests, it missed the measured anisotropy by up to 0.35 meV per magnetic atom."}, "notes": ["These values belong to the calculated collinear order, which may well not be the real one, and another order would have others.", "The finest k-mesh has 1,440 points, with 164 empty bands and a smearing of 0.1 eV.", "An element's sites are numbered as they come in the structure.", "The remaining notes are on the crystal's structure and ground state.", "In our tests on ten oxides and oxychlorides of divalent Cu, the gap in r²SCAN with a U missed measured ones by 0.4 eV on average, and was from 1.0 too narrow to 0.4 too wide.", "r²SCAN+U can choose the wrong magnetic order, or give one to a crystal that really has none.", "Where Cu is beyond divalent, the gap and the moments can be false: r²SCAN with a U gave both to LaCuO₃, whose films are paramagnetic metals (Wang et al., arXiv:2504.07369, 2025)."], "caution": "Some of these results are doubtful; see the notes after them.", "structure": {"cell": {"a": 6.106, "c": 7.922}, "sites": [["Cu", "4c", 0.252, 0.252, 0.375], ["Ga", "4a", 0, 0.2458, 0], ["Rh", "4b", 0.5, 0.247, 0], ["O", "8d", 0.0318, 0.245, 0.7499], ["O", "8d", 0.2445, 0.462, 1.0049]], "relaxed_in": "r²SCAN+U (U = 3 eV on Cu)", "starting_structure": "a calculated one from the Open Quantum Materials Database"}, "values": {"anisotropy_constant_MJ_per_m3": null}, "ground_state": {"method": "r²SCAN+U", "program": "dft", "energy_above_hull_meV_per_atom": 25, "magnetic_order": "ferromagnetic", "kind_of_order_is_decided_in_this_method": false}, "notes_on_the_results": {"notes": ["None of the figures below is given as a value, since r²SCAN loses the gap that the crystal has in its ground state.", "Spin–orbit coupling is added to the collinear state by second variation. In r²SCAN the spin moments within atomic spheres are Cu 0.55, Rh 0.15, O1 0.06, O2 0.07 μB. This calculation leaves out the U, so its moments and gap differ from the ground state's. The net spin moment gives μ₀M = 0.16 T.", "The spins come out lying in the plane at right angles to c. Along c they cost 0.63 meV per magnetic atom more, so K = −1.36 MJ/m³, to within about 0.04 from the k-points and their smearing.", "Orbital moments within atomic spheres, in second variation, with the spins along c and then along a, and positive where parallel to the atom's spin: Cu 0.085 and 0.035; Rh 0.014 and 0.010 μB.", "The remaining notes are on the crystal's structure and ground state.", "The magnetic order is undecided, since the lowest states are too close to rank with confidence.", "The gap depends on the order: in r²SCAN+U and on the same k-points, another state, with opposed spins and no net moment, has a gap that is 0.18 eV wider."]}, "run_times": {"this_property": ["r²SCAN single point with force-theorem magnetic anisotropy, 3 runs (28 atoms, spin-polarised): from 99 s (64 k-points) to 14 min (180 k-points, 1,440-point k-mesh for the non-self-consistent bands) on 16 vCPUs (AMD EPYC), summing to 19 min.", "pymatgen, Ewald sums of magnetic dipoles: 1 s on 4 vCPUs (AMD EPYC).", "Together these used 5.0 vCPU-hours."]}}